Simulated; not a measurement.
{"material": "Sc(0001) on BaF₂(111) (fluorite structure)", "family": "metal films on oxides and halides", "design": {"metal": "Sc(0001)", "substrate": "BaF2(111)"}, "interface": "Sc(0001) on BaF₂(111) (fluorite structure)", "metal_structure": "hcp", "model": "A clean film on a clean face, at 0 K. It is strained to a common cell with at least six of its atoms to a layer, and never to a smaller one or a multiple of that, even where the two lattices match, so it usually meets the face at many different sites. The work of adhesion is the work to part them, or twice the metal's surface energy if that is less. The contact angle follows from it by the Young–Dupré equation.", "method": "r²SCAN+rVV10 with PAW at 450 eV, in the DFT code. The learned potential PET-MAD searched for the face's reconstruction and the film's placing, and DFT relaxed the lowest that it found, with the ceramic's lower half held and the film's outer layers rigid. There is no dipole correction. Each material's crystal and surface energy, and an insulator's band edges, were calculated once beforehand, and aren't among this design's timed runs.", "check_against_measurements": {"summary": "The work of adhesion was compared with published wetting, mostly read at second hand (Harding 1970, Ogino 1973, Li 1992, Gladkikh 2015, and others). Nearly all is of liquid drops, whose works were divided by 0.78, the median ratio of the liquids' measured tensions to the calculated surface energies. On 46 pairs, changes were 0.73 J/m² off, against 0.84 for predicting none, but changes of substrate alone were no better than predicting none, and Fe, Co and Ni on silica came out about 1 J/m² too low. So the least change is supported only for a change of metal. A single contact angle, fitted to all pairs, does better, at 0.60. Pairs that reacted in the laboratory were left out, though some are allowed here, such as Ti on MgO. The angle was not scored, and the height and the barrier are unchecked. Three pairs that were found later, on Y₂O₃ and BaTiO₃, were missed by 0.4 to 0.6 J/m², and leave those figures nearly as they are. Only 16 of the listed crystals were compared, so the rest are unchecked, as are films of Sb, Bi and compounds.", "properties": {"work of adhesion": {"bar": "missed, with an error in a change of 0.73 J/m² where at most 0.45 was allowed, and 73% of signs right where 80% were needed", "least_change_taken_as_resolved": "0.8 J/m²"}}, "failed": {"a work of adhesion's change between two substrates": "an error in a change of 0.68 J/m², against a bar of 0.45 and 0.60 for predicting no change"}}, "work_of_adhesion_J_per_m2": 0.88, "work_to_part_J_per_m2": 0.88, "work_to_part_before_sides_relax_J_per_m2": 1.62, "work_to_part_by_PET_MAD_J_per_m2": 0.87, "given_back_as_sides_relax_J_per_m2": {"film": 0.13, "ceramic": 0.62}, "contact_angle_degrees": 114, "metal_surface_energy_J_per_m2": 1.5, "ceramic_surface_energy_mean_of_both_faces_J_per_m2": 0.43, "first_layer_above_highest_ceramic_atom_angstrom": 1.94, "first_layer_to_nearest_ceramic_atom": {"Sc–F": {"least_angstrom": 2.0, "mean_angstrom": 2.77, "film_atoms": 7, "film_atoms_near_the_least": 4, "near_means_within_angstrom": 0.35}, "Sc–Ba": {"least_angstrom": 3.68, "mean_angstrom": 3.83, "film_atoms": 7, "film_atoms_near_the_least": 7, "near_means_within_angstrom": 0.35}}, "in_the_top_angstrom_of_a_cell_of_the_bare_face": "1 F and 1 Ba", "area_angstrom2": 65.8, "film_principal_strains": [-0.0076, -0.0076], "angle_as_laid_between_film_shortest_in_plane_bond_and_face_shortest_repeat_degrees": 19.1, "k_mesh": [4, 4, 1], "electron_barrier_with_HSE06_edges_eV": 1.64, "ceramic_HSE06_gap_on_its_mesh_eV": 8.87, "barrier_range_over_the_middle_atoms_eV": 0.45, "barrier_definition": "The bulk's HSE06 conduction edge, lined up on the electrostatic potential at the slab's middle atoms, less the slab's r²SCAN+rVV10 Fermi level. The range is the span of those atoms' line-ups. That span is between single sites of a thin, relaxed slab, and isn't the mean's error. In 173 test designs the innermost atoms alone moved the mean by at most about 0.25 eV.", "bulk_HSE06_and_r2SCAN_edges_seconds_on_16_CPUs": 5, "structure_relaxed_by_PET_MAD": {"cell_angstrom": [[4.357, 7.546, 0.0], [-8.714, 0.0, 0.0], [0.0, 0.0, 30.278]], "elements": ["F", "F", "F", "F", "Ba", "Ba", "Ba", "Ba", "F", "F", "F", "F", "F", "F", "F", "F", "Ba", "Ba", "Ba", "Ba", "F", "F", "F", "F", "F", "F", "F", "F", "Ba", "Ba", "Ba", "Ba", "F", "F", "F", "F", "Sc", "Sc", "Sc", "Sc", "Sc", "Sc", "Sc", "Sc", "Sc", "Sc", "Sc", "Sc", "Sc", "Sc", "Sc", "Sc", "Sc", "Sc", "Sc", "Sc", "Sc", "Sc", "Sc", "Sc", "Sc", "Sc", "Sc", "Sc"], "positions_angstrom": [[0.006, 2.515, 5.5], [2.184, 6.288, 5.5], [-4.351, 2.515, 5.5], [-2.173, 6.288, 5.5], [-2.176, 1.257, 6.322], [0.002, 5.03, 6.322], [-6.533, 1.257, 6.322], [-4.355, 5.03, 6.322], [-4.351, 0.0, 7.232], [-2.172, 3.774, 7.232], [-8.708, 0.0, 7.232], [-6.529, 3.774, 7.232], [-2.177, 1.259, 8.972], [0.002, 5.032, 8.972], [-6.534, 1.259, 8.972], [-4.355, 5.032, 8.972], [-4.357, 0.0, 9.886], [-2.178, 3.773, 9.886], [0.0, 0.0, 9.886], [2.178, 3.773, 9.886], [0.015, 2.514, 10.849], [2.183, 6.329, 10.984], [-4.362, 2.486, 10.89], [-2.182, 6.308, 10.906], [-0.025, 7.485, 12.777], [-2.2, 3.78, 12.63], [-4.358, 7.556, 12.78], [-6.487, 3.86, 12.689], [0.024, 2.582, 13.418], [2.181, 6.309, 13.689], [-4.338, 2.449, 13.48], [-2.231, 6.236, 13.51], [-1.999, 1.475, 14.641], [-0.223, 4.965, 14.635], [-6.603, 2.082, 14.951], [-4.14, 4.698, 14.737], [-12.027, 7.199, 17.212], [-6.391, 6.107, 17.406], [-8.861, 8.203, 17.193], [-2.607, 10.348, 16.877], [-5.953, 9.233, 16.736], [-8.287, 11.746, 16.797], [-9.333, 5.045, 16.733], [-10.104, 6.83, 19.578], [-13.21, 5.756, 19.647], [-7.009, 7.963, 19.628], [-9.518, 10.116, 19.489], [-3.925, 9.017, 19.504], [-6.407, 11.172, 19.412], [-7.678, 4.671, 19.592], [-12.0, 7.214, 22.186], [-6.399, 6.136, 22.186], [-8.888, 8.292, 22.186], [-2.664, 10.448, 22.186], [-5.776, 9.37, 22.186], [-8.266, 11.526, 22.186], [-9.511, 5.057, 22.186], [-10.133, 6.854, 24.778], [-13.245, 5.776, 24.778], [-7.021, 7.932, 24.778], [-9.511, 10.088, 24.778], [-3.909, 9.01, 24.778], [-6.399, 11.166, 24.778], [-7.643, 4.698, 24.778]]}, "structure_relaxed_by_DFT": {"cell_angstrom": [[4.357, 7.546, 0.0], [-8.714, 0.0, 0.0], [0.0, 0.0, 30.278]], "elements": ["F", "F", "F", "F", "Ba", "Ba", "Ba", "Ba", "F", "F", "F", "F", "F", "F", "F", "F", "Ba", "Ba", "Ba", "Ba", "F", "F", "F", "F", "F", "F", "F", "F", "Ba", "Ba", "Ba", "Ba", "F", "F", "F", "F", "Sc", "Sc", "Sc", "Sc", "Sc", "Sc", "Sc", "Sc", "Sc", "Sc", "Sc", "Sc", "Sc", "Sc", "Sc", "Sc", "Sc", "Sc", "Sc", "Sc", "Sc", "Sc", "Sc", "Sc", "Sc", "Sc", "Sc", "Sc"], "positions_angstrom": [[0.006, 2.515, 5.5], [2.184, 6.288, 5.5], [-4.351, 2.515, 5.5], [-2.173, 6.288, 5.5], [-2.176, 1.257, 6.322], [0.002, 5.03, 6.322], [-6.533, 1.257, 6.322], [-4.355, 5.03, 6.322], [-4.351, 0.0, 7.232], [-2.172, 3.774, 7.232], [-8.708, 0.0, 7.232], [-6.529, 3.774, 7.232], [-2.177, 1.259, 8.972], [0.002, 5.032, 8.972], [-6.534, 1.259, 8.972], [-4.355, 5.032, 8.972], [-4.357, 0.0, 9.886], [-2.178, 3.773, 9.886], [0.0, 0.0, 9.886], [2.178, 3.773, 9.886], [0.007, 2.514, 10.796], [2.178, 6.312, 10.881], [-4.341, 2.483, 10.819], [-2.185, 6.302, 10.797], [0.001, 7.492, 12.637], [-2.179, 3.77, 12.563], [-4.385, 7.573, 12.624], [-6.452, 3.796, 12.44], [0.078, 2.626, 13.419], [2.187, 6.243, 13.672], [-4.361, 2.465, 13.477], [-2.249, 6.274, 13.428], [-2.033, 1.541, 14.534], [-0.256, 5.046, 14.591], [-6.599, 3.676, 14.981], [-4.121, 4.784, 14.641], [-11.96, 7.42, 17.112], [-6.386, 6.357, 17.431], [-8.927, 8.415, 17.161], [-2.636, 10.585, 16.837], [-5.964, 9.336, 16.582], [-8.264, 11.916, 16.69], [-9.355, 5.222, 16.651], [-10.105, 6.994, 19.569], [-13.186, 5.927, 19.621], [-7.009, 8.169, 19.628], [-9.529, 10.302, 19.466], [-3.926, 9.176, 19.511], [-6.391, 11.326, 19.25], [-7.683, 4.858, 19.563], [-12.0, 7.398, 22.147], [-6.398, 6.32, 22.147], [-8.888, 8.476, 22.147], [-2.664, 10.632, 22.147], [-5.776, 9.554, 22.147], [-8.266, 11.71, 22.147], [-9.51, 5.242, 22.147], [-10.133, 7.039, 24.739], [-13.245, 5.961, 24.739], [-7.021, 8.117, 24.739], [-9.51, 10.273, 24.739], [-3.909, 9.195, 24.739], [-6.398, 11.351, 24.739], [-7.643, 4.882, 24.739]]}, "notes_on_the_results": {"warnings": ["The ceramic's top, from which the height is taken, is at its highest F, and 0.75 Å above the bare face's. Of the atoms in its outer 1 Å, 4 of 4 F have risen by 0.31 to 0.75 Å and 1 of 4 Ba has risen by 0.24 Å. The rest have kept their heights within 0.1 Å."]}, "run_times": ["search of a film's placings with PET-MAD (64 atoms): 62 s on 16 vCPUs (AMD EPYC).", "r²SCAN+rVV10 relaxation of a slab, 5 runs (28 to 64 atoms): 29 to 1,835 s each on 16 vCPUs (AMD EPYC, Intel Xeon).", "r²SCAN+rVV10 levels of a slab (64 atoms): 53 s on 16 vCPUs (AMD EPYC)."]}